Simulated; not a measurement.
{"material": "amorphous PrScO₃ on GaN", "family": "amorphous insulators on GaN and silicon carbide", "design": {"channel": "GaN", "host": "Sc", "guest": "Pr", "share": 0.5, "nitrogen": 0}, "what": "one periodic stack of amorphous PrScO₃ and GaN(0001), with two interfaces", "formula": "Ga120Pr21Sc21H18N120O72", "method": "Quenched from the melt with the learned potential PET-MAD, and partly relaxed in r²SCAN (our DFT code) with the channel's inner planes held. The barriers use this stack's line-up, HSE06 edges for the channel, and dielectric-dependent PBE0 edges for the vibrating glass. The channel is two mirrored halves, whose backs are capped with hydrogen and face each other across a gap.", "check_against_measurements": {"summary": "Barriers for holes were compared with 18 photoemission values from three groups, mostly of simple oxides on GaN. A change of insulator within one group's values was 0.63 eV off, against 1.03 eV for predicting no change, but among the metal oxides alone it was hardly better than predicting no change. Barriers for electrons failed the same check (1.6 eV off, no better than no change), and oxynitrides, the interface's own dipole and the other properties are unchecked.", "properties": {"barrier for holes": {"bar": "missed, with an error in a change of 0.63 eV, where 0.5 was allowed and predicting no change gives 1.03", "least_change_taken_as_resolved": "0.65 eV"}}, "failed": {"barrier for electrons": "an error in a change of 1.63 eV, against a bar of 0.50 and 1.60 for predicting no change"}}, "known_limit": "Against 12 measured cases on GaN and SiC, ten of this method's conduction edges were within about 0.8 eV, as often high as low. MgO's was about 3 eV too low, and that of an oxide of Al and Ti 1.5 eV too high. So a change in the barrier for electrons between insulators was no better than predicting none. Where our DFT code holds a lanthanide's 4f shell in the core, it uses pslibrary's PAW files with an added f projector. That projector was set by agreement with VASP, so a repeat in VASP isn't wholly independent.", "caveats": ["The learned potential treated Pr as La. DFT has Pr with its 4f shell in the core, so the edges leave out any 4f levels.", "By our own rule, a cell is partly crystallised if its cations' strongest Bragg peak is over half a perfect crystal's. Glassy ones have 0.15 to 0.4 of it, and some lie between.", "The hybrid's gaps of these glasses can miss those of real films by about 2 eV either way. Silica's is 9.9 eV against a measured 8.9 (Afanas'ev and Stesmans, 2000), and MgO's barriers on GaN are 2.3 eV for holes and 0.1 for electrons, against a measured 1.2 and 2.8 (Supardan and colleagues, 2019)."], "quench_ps": 13.8, "partly_crystallised": false, "strongest_bragg_peak_of_the_cations": 0.236, "barriers_ev": {"electrons": 1.294, "holes": 0.891}, "r2scan_gap_at_one_k_point_ev": 2.411, "largest_force_left_ev_angstrom": 0.083, "structure_from_learned_potential": {"lattice_angstrom": [[9.567, 5.524, 0.0], [-9.567, 5.524, 0.0], [0.0, 0.0, 47.395]], "sites_fractional": [["Ga", 0.9989, 0.4959, 0.5919], ["Ga", 0.1686, 0.828, 0.5932], ["Ga", 0.0039, 0.9947, 0.5926], ["Ga", 0.1691, 0.331, 0.5929], ["Ga", 0.3382, 0.6667, 0.5933], ["Ga", 0.3356, 0.1607, 0.5923], ["Ga", 0.502, 0.501, 0.5899], ["Ga", 0.6717, 0.8313, 0.5927], ["Ga", 0.5015, 0.9934, 0.5937], ["Ga", 0.6655, 0.3313, 0.5819], ["Ga", 0.8359, 0.6651, 0.5911], ["Ga", 0.8371, 0.1635, 0.5919], ["N", 0.168, 0.6621, 0.5791], ["N", 0.3362, 0.9955, 0.5792], ["N", 0.1696, 0.1643, 0.5794], ["N", 0.3332, 0.4983, 0.5784], ["N", 0.5045, 0.8313, 0.5786], ["N", 0.4978, 0.3302, 0.5771], ["N", 0.6699, 0.6656, 0.5777], ["N", 0.8378, 0.9976, 0.5787], ["N", 0.6669, 0.163, 0.5788], ["N", 0.8344, 0.4979, 0.5772], ["N", 0.0037, 0.8298, 0.5781], ["N", 0.0028, 0.3305, 0.5786], ["Ga", 0.1676, 0.6667, 0.5378], ["Ga", 0.3335, 0.9989, 0.5378], ["Ga", 0.1666, 0.1664, 0.5377], ["Ga", 0.3323, 0.5001, 0.5373], ["Ga", 0.5004, 0.8325, 0.5376], ["Ga", 0.497, 0.3328, 0.5356], ["Ga", 0.6674, 0.6674, 0.5369], ["Ga", 0.834, 0.999, 0.5375], ["Ga", 0.6664, 0.1629, 0.5363], ["Ga", 0.8362, 0.5025, 0.5357], ["Ga", 0.0013, 0.8337, 0.5372], ["Ga", 0.0009, 0.333, 0.5374], ["N", 0.0, 0.5, 0.5237], ["N", 0.1667, 0.8333, 0.5237], ["N", 0.0, 0.0, 0.5237], ["N", 0.1667, 0.3333, 0.5237], ["N", 0.3333, 0.6667, 0.5237], ["N", 0.3333, 0.1667, 0.5237], ["N", 0.5, 0.5, 0.5237], ["N", 0.6667, 0.8333, 0.5237], ["N", 0.5, 0.0, 0.5237], ["N", 0.6667, 0.3333, 0.5237], ["N", 0.8333, 0.6667, 0.5237], ["N", 0.8333, 0.1667, 0.5237], ["Ga", 0.0, 0.5, 0.4824], ["Ga", 0.1667, 0.8333, 0.4824], ["Ga", 0.0, 0.0, 0.4824], ["Ga", 0.1667, 0.3333, 0.4824], ["Ga", 0.3333, 0.6667, 0.4824], ["Ga", 0.3333, 0.1667, 0.4824], ["Ga", 0.5, 0.5, 0.4824], ["Ga", 0.6667, 0.8333, 0.4824], ["Ga", 0.5, 0.0, 0.4824], ["Ga", 0.6667, 0.3333, 0.4824], ["Ga", 0.8333, 0.6667, 0.4824], ["Ga", 0.8333, 0.1667, 0.4824], ["N", 0.1667, 0.6667, 0.4689], ["N", 0.3333, 1.0, 0.4689], ["N", 0.1667, 0.1667, 0.4689], ["N", 0.3333, 0.5, 0.4689], ["N", 0.5, 0.8333, 0.4689], ["N", 0.5, 0.3333, 0.4689], ["N", 0.6667, 0.6667, 0.4689], ["N", 0.8333, 1.0, 0.4689], ["N", 0.6667, 0.1667, 0.4689], ["N", 0.8333, 0.5, 0.4689], ["N", 0.0, 0.8333, 0.4689], ["N", 1.0, 0.3333, 0.4689], ["Ga", 0.1667, 0.6667, 0.4276], ["Ga", 0.3333, 1.0, 0.4276], ["Ga", 0.1667, 0.1667, 0.4276], ["Ga", 0.3333, 0.5, 0.4276], ["Ga", 0.5, 0.8333, 0.4276], ["Ga", 0.5, 0.3333, 0.4276], ["Ga", 0.6667, 0.6667, 0.4276], ["Ga", 0.8333, 1.0, 0.4276], ["Ga", 0.6667, 0.1667, 0.4276], ["Ga", 0.8333, 0.5, 0.4276], ["Ga", 0.0, 0.8333, 0.4276], ["Ga", 1.0, 0.3333, 0.4276], ["N", 0.0, 0.5, 0.4141], ["N", 0.1667, 0.8333, 0.4141], ["N", 0.0, 0.0, 0.4141], ["N", 0.1667, 0.3333, 0.4141], ["N", 0.3333, 0.6667, 0.4141], ["N", 0.3333, 0.1667, 0.4141], ["N", 0.5, 0.5, 0.4141], ["N", 0.6667, 0.8333, 0.4141], ["N", 0.5, 0.0, 0.4141], ["N", 0.6667, 0.3333, 0.4141], ["N", 0.8333, 0.6667, 0.4141], ["N", 0.8333, 0.1667, 0.4141], ["Ga", 0.0, 0.5, 0.3728], ["Ga", 0.1667, 0.8333, 0.3728], ["Ga", 0.0, 0.0, 0.3728], ["Ga", 0.1667, 0.3333, 0.3728], ["Ga", 0.3333, 0.6667, 0.3728], ["Ga", 0.3333, 0.1667, 0.3728], ["Ga", 0.5, 0.5, 0.3728], ["Ga", 0.6667, 0.8333, 0.3728], ["Ga", 0.5, 0.0, 0.3728], ["Ga", 0.6667, 0.3333, 0.3728], ["Ga", 0.8333, 0.6667, 0.3728], ["Ga", 0.8333, 0.1667, 0.3728], ["N", 0.1667, 0.6667, 0.3593], ["N", 0.3333, 1.0, 0.3593], ["N", 0.1667, 0.1667, 0.3593], ["N", 0.3333, 0.5, 0.3593], ["N", 0.5, 0.8333, 0.3593], ["N", 0.5, 0.3333, 0.3593], ["N", 0.6667, 0.6667, 0.3593], ["N", 0.8333, 1.0, 0.3593], ["N", 0.6667, 0.1667, 0.3593], ["N", 0.8333, 0.5, 0.3593], ["N", 0.0, 0.8333, 0.3593], ["N", 1.0, 0.3333, 0.3593], ["H", 0.3333, 1.0, 0.3378], ["H", 0.1667, 0.1667, 0.3378], ["H", 0.3333, 0.5, 0.3378], ["H", 0.5, 0.8333, 0.3378], ["H", 0.6667, 0.6667, 0.3378], ["H", 0.6667, 0.1667, 0.3378], ["H", 0.8333, 0.5, 0.3378], ["H", 0.0, 0.8333, 0.3378], ["H", 1.0, 0.3333, 0.3378], ["Ga", 0.0008, 0.4994, 0.0017], ["Ga", 0.1661, 0.8357, 0.9991], ["Ga", 0.0005, 0.0019, 0.0013], ["Ga", 0.1707, 0.3359, 0.0005], ["Ga", 0.332, 0.6661, 0.9982], ["Ga", 0.3332, 0.1682, 0.0075], ["Ga", 0.4974, 0.5033, 0.0025], ["Ga", 0.6674, 0.8312, 0.0003], ["Ga", 0.5027, 0.0002, 0.9954], ["Ga", 0.6675, 0.3362, 0.998], ["Ga", 0.8331, 0.6673, 0.0002], ["Ga", 0.8334, 0.1671, 0.0], ["N", 0.1678, 0.6707, 0.0133], ["N", 0.3368, 0.0011, 0.0119], ["N", 0.1676, 0.1682, 0.0152], ["N", 0.3316, 0.5029, 0.0146], ["N", 0.4985, 0.8346, 0.012], ["N", 0.5016, 0.3348, 0.0138], ["N", 0.6674, 0.6666, 0.0147], ["N", 0.8331, 0.0013, 0.014], ["N", 0.6648, 0.1677, 0.0116], ["N", 0.8321, 0.4995, 0.0136], ["N", 0.0008, 0.8342, 0.0134], ["N", 0.0008, 0.3314, 0.0138], ["Ga", 0.1675, 0.6672, 0.0545], ["Ga", 0.3343, 0.9979, 0.0549], ["Ga", 0.1652, 0.167, 0.0562], ["Ga", 0.3327, 0.5009, 0.0552], ["Ga", 0.4995, 0.8334, 0.0537], ["Ga", 0.5025, 0.3352, 0.0557], ["Ga", 0.6676, 0.6675, 0.0553], ["Ga", 0.8328, 0.0002, 0.0549], ["Ga", 0.6661, 0.1665, 0.0537], ["Ga", 0.833, 0.4999, 0.0547], ["Ga", 0.0001, 0.833, 0.0547], ["Ga", 0.9998, 0.3327, 0.0549], ["N", 0.0, 0.5, 0.0683], ["N", 0.1667, 0.8333, 0.0683], ["N", 0.0, 0.0, 0.0683], ["N", 0.1667, 0.3333, 0.0683], ["N", 0.3333, 0.6667, 0.0683], ["N", 0.3333, 0.1667, 0.0683], ["N", 0.5, 0.5, 0.0683], ["N", 0.6667, 0.8333, 0.0683], ["N", 0.5, 0.0, 0.0683], ["N", 0.6667, 0.3333, 0.0683], ["N", 0.8333, 0.6667, 0.0683], ["N", 0.8333, 0.1667, 0.0683], ["Ga", 0.0, 0.5, 0.1096], ["Ga", 0.1667, 0.8333, 0.1096], ["Ga", 0.0, 0.0, 0.1096], ["Ga", 0.1667, 0.3333, 0.1096], ["Ga", 0.3333, 0.6667, 0.1096], ["Ga", 0.3333, 0.1667, 0.1096], ["Ga", 0.5, 0.5, 0.1096], ["Ga", 0.6667, 0.8333, 0.1096], ["Ga", 0.5, 0.0, 0.1096], ["Ga", 0.6667, 0.3333, 0.1096], ["Ga", 0.8333, 0.6667, 0.1096], ["Ga", 0.8333, 0.1667, 0.1096], ["N", 0.1667, 0.6667, 0.1231], ["N", 0.3333, 1.0, 0.1231], ["N", 0.1667, 0.1667, 0.1231], ["N", 0.3333, 0.5, 0.1231], ["N", 0.5, 0.8333, 0.1231], ["N", 0.5, 0.3333, 0.1231], ["N", 0.6667, 0.6667, 0.1231], ["N", 0.8333, 1.0, 0.1231], ["N", 0.6667, 0.1667, 0.1231], ["N", 0.8333, 0.5, 0.1231], ["N", 0.0, 0.8333, 0.1231], ["N", 1.0, 0.3333, 0.1231], ["Ga", 0.1667, 0.6667, 0.1644], ["Ga", 0.3333, 1.0, 0.1644], ["Ga", 0.1667, 0.1667, 0.1644], ["Ga", 0.3333, 0.5, 0.1644], ["Ga", 0.5, 0.8333, 0.1644], ["Ga", 0.5, 0.3333, 0.1644], ["Ga", 0.6667, 0.6667, 0.1644], ["Ga", 0.8333, 1.0, 0.1644], ["Ga", 0.6667, 0.1667, 0.1644], ["Ga", 0.8333, 0.5, 0.1644], ["Ga", 0.0, 0.8333, 0.1644], ["Ga", 1.0, 0.3333, 0.1644], ["N", 0.0, 0.5, 0.1779], ["N", 0.1667, 0.8333, 0.1779], ["N", 0.0, 0.0, 0.1779], ["N", 0.1667, 0.3333, 0.1779], ["N", 0.3333, 0.6667, 0.1779], ["N", 0.3333, 0.1667, 0.1779], ["N", 0.5, 0.5, 0.1779], ["N", 0.6667, 0.8333, 0.1779], ["N", 0.5, 0.0, 0.1779], ["N", 0.6667, 0.3333, 0.1779], ["N", 0.8333, 0.6667, 0.1779], ["N", 0.8333, 0.1667, 0.1779], ["Ga", 0.0, 0.5, 0.2192], ["Ga", 0.1667, 0.8333, 0.2192], ["Ga", 0.0, 0.0, 0.2192], ["Ga", 0.1667, 0.3333, 0.2192], ["Ga", 0.3333, 0.6667, 0.2192], ["Ga", 0.3333, 0.1667, 0.2192], ["Ga", 0.5, 0.5, 0.2192], ["Ga", 0.6667, 0.8333, 0.2192], ["Ga", 0.5, 0.0, 0.2192], ["Ga", 0.6667, 0.3333, 0.2192], ["Ga", 0.8333, 0.6667, 0.2192], ["Ga", 0.8333, 0.1667, 0.2192], ["N", 0.1667, 0.6667, 0.2327], ["N", 0.3333, 1.0, 0.2327], ["N", 0.1667, 0.1667, 0.2327], ["N", 0.3333, 0.5, 0.2327], ["N", 0.5, 0.8333, 0.2327], ["N", 0.5, 0.3333, 0.2327], ["N", 0.6667, 0.6667, 0.2327], ["N", 0.8333, 1.0, 0.2327], ["N", 0.6667, 0.1667, 0.2327], ["N", 0.8333, 0.5, 0.2327], ["N", 0.0, 0.8333, 0.2327], ["N", 1.0, 0.3333, 0.2327], ["H", 0.3333, 1.0, 0.2542], ["H", 0.1667, 0.1667, 0.2542], ["H", 0.3333, 0.5, 0.2542], ["H", 0.5, 0.8333, 0.2542], ["H", 0.6667, 0.6667, 0.2542], ["H", 0.6667, 0.1667, 0.2542], ["H", 0.8333, 0.5, 0.2542], ["H", 0.0, 0.8333, 0.2542], ["H", 1.0, 0.3333, 0.2542], ["O", 0.6757, 0.8293, 0.9622], ["O", 0.2433, 0.5387, 0.798], ["Sc", 0.6763, 0.9663, 0.9392], ["Pr", 0.1523, 0.5085, 0.6569], ["O", 0.0549, 0.3316, 0.9125], ["O", 0.4876, 0.4984, 0.9642], ["Sc", 0.4084, 0.6679, 0.7107], ["Sc", 0.6006, 0.007, 0.7168], ["Pr", 0.3311, 0.4903, 0.929], ["Pr", 0.7168, 0.7127, 0.7188], ["Pr", 0.175, 0.2728, 0.8013], ["O", 0.2007, 0.3332, 0.8497], ["Sc", 0.6034, 0.6151, 0.8724], ["O", 0.6937, 0.8048, 0.845], ["O", 0.9144, 0.8981, 0.738], ["O", 0.0207, 0.0216, 0.9633], ["O", 0.0057, 0.4946, 0.9633], ["O", 0.2024, 0.0252, 0.9115], ["O", 0.8344, 0.1648, 0.9599], ["O", 0.6658, 0.3569, 0.9587], ["O", 0.0992, 0.5458, 0.8461], ["Pr", 0.9674, 0.8504, 0.9307], ["O", 0.4135, 0.7898, 0.8406], ["O", 0.5295, 0.663, 0.6804], ["Pr", 0.8859, 0.0463, 0.6617], ["Pr", 0.4221, 0.1537, 0.7824], ["Pr", 0.9237, 0.6017, 0.8682], ["O", 0.5474, 0.0566, 0.8132], ["O", 0.6085, 0.864, 0.9024], ["O", 0.7282, 0.0678, 0.8573], ["O", 0.0081, 0.9786, 0.6315], ["O", 0.4027, 0.8312, 0.6905], ["O", 0.8783, 0.0229, 0.9163], ["Pr", 0.1446, 0.9465, 0.7352], ["Sc", 0.3466, 0.9763, 0.9263], ["Pr", 0.9793, 0.3581, 0.7271], ["O", 0.6557, 0.4557, 0.6744], ["O", 0.3305, 0.2967, 0.6893], ["O", 0.4757, 0.5507, 0.8337], ["Sc", 0.5276, 0.8256, 0.6552], ["Sc", 0.0109, 0.1795, 0.9425], ["Pr", 0.3469, 0.9921, 0.6632], ["O", 0.665, 0.3526, 0.7976], ["O", 0.9788, 0.0408, 0.8561], ["O", 0.5694, 0.1436, 0.7476], ["O", 0.2556, 0.9195, 0.7746], ["O", 0.1325, 0.8961, 0.6878], ["O", 0.7591, 0.965, 0.7933], ["Sc", 0.8032, 0.5311, 0.7772], ["Sc", 0.7943, 0.9292, 0.8795], ["O", 0.8379, 0.6562, 0.6296], ["O", 0.8034, 0.1191, 0.7377], ["Sc", 0.9108, 0.042, 0.7605], ["O", 0.2108, 0.488, 0.7082], ["O", 0.5067, 0.4924, 0.6283], ["O", 0.46, 0.0354, 0.8895], ["O", 0.1848, 0.3378, 0.6329], ["Sc", 0.3012, 0.5513, 0.8459], ["Sc", 0.1471, 0.6667, 0.942], ["O", 0.9763, 0.6111, 0.9147], ["Pr", 0.7507, 0.3039, 0.6534], ["O", 0.3166, 0.1785, 0.7394], ["O", 0.1846, 0.3207, 0.9624], ["O", 0.545, 0.4997, 0.908], ["Sc", 0.5539, 0.4317, 0.8203], ["Sc", 0.041, 0.4883, 0.8043], ["Pr", 0.5575, 0.3235, 0.7148], ["O", 0.3471, 0.6728, 0.6322], ["O", 0.0909, 0.2472, 0.7493], ["O", 0.5491, 0.8063, 0.7384], ["O", 0.9607, 0.2855, 0.8118], ["Sc", 0.6244, 0.928, 0.8275], ["Sc", 0.354, 0.3319, 0.6489], ["Sc", 0.9987, 0.8156, 0.6527], ["O", 0.6798, 0.8218, 0.6315], ["O", 0.3054, 0.6432, 0.9596], ["O", 0.9251, 0.3283, 0.6808], ["Pr", 0.2304, 0.8102, 0.8164], ["O", 0.6816, 0.4981, 0.8542], ["O", 0.8263, 0.1601, 0.6302], ["O", 0.9704, 0.4751, 0.6301], ["O", 0.1142, 0.8788, 0.8447], ["O", 0.5094, 0.9836, 0.6324], ["O", 0.821, 0.3566, 0.8795], ["O", 0.4072, 0.3781, 0.7866], ["O", 0.8323, 0.7897, 0.6772], ["Pr", 0.2083, 0.0988, 0.8668], ["O", 0.6854, 0.9666, 0.6836], ["O", 0.8171, 0.7522, 0.8878], ["O", 0.1663, 0.8257, 0.632], ["O", 0.9804, 0.6452, 0.804], ["O", 0.3859, 0.6116, 0.8839], ["Pr", 0.6014, 0.1997, 0.8577], ["O", 0.5097, 0.0022, 0.9556], ["Sc", 0.6454, 0.5181, 0.9437], ["Pr", 0.85, 0.3652, 0.9302], ["Pr", 0.4904, 0.6236, 0.7808], ["O", 0.4524, 0.5239, 0.735], ["O", 0.748, 0.5303, 0.737], ["Pr", 0.8979, 0.852, 0.8187], ["Sc", 0.2788, 0.3409, 0.7265], ["O", 0.5753, 0.1551, 0.6888], ["O", 0.4139, 0.2197, 0.8347], ["O", 0.3617, 0.1744, 0.6311], ["O", 0.9167, 0.4269, 0.768], ["O", 0.8242, 0.6672, 0.9613], ["O", 0.2809, 0.7857, 0.9111], ["Pr", 0.9749, 0.2694, 0.8647], ["Pr", 0.7418, 0.1865, 0.783], ["O", 0.7, 0.6296, 0.7929], ["Sc", 0.4327, 0.8192, 0.8843], ["Sc", 0.6702, 0.6272, 0.6528], ["O", 0.0496, 0.0347, 0.7891], ["O", 0.1736, 0.8428, 0.9594]]}, "structure_after_r2scan": {"lattice_angstrom": [[9.567, 5.524, 0.0], [-9.567, 5.524, 0.0], [0.0, 0.0, 47.395]], "sites_fractional": [["Ga", 0.9989, 0.4971, 0.593], ["Ga", 0.1679, 0.8289, 0.5937], ["Ga", 0.0036, 0.9965, 0.5933], ["Ga", 0.1691, 0.3327, 0.594], ["Ga", 0.3368, 0.6643, 0.5918], ["Ga", 0.3349, 0.1605, 0.5932], ["Ga", 0.5015, 0.5008, 0.5906], ["Ga", 0.6708, 0.8319, 0.5929], ["Ga", 0.4997, 0.9919, 0.5937], ["Ga", 0.665, 0.3315, 0.5825], ["Ga", 0.8361, 0.6667, 0.5917], ["Ga", 0.8353, 0.165, 0.5923], ["N", 0.1669, 0.663, 0.5791], ["N", 0.3354, 0.9961, 0.5792], ["N", 0.1697, 0.1657, 0.5799], ["N", 0.3331, 0.4961, 0.578], ["N", 0.5043, 0.8311, 0.5782], ["N", 0.497, 0.3299, 0.5775], ["N", 0.6694, 0.6658, 0.5781], ["N", 0.8373, 0.999, 0.579], ["N", 0.6651, 0.1626, 0.5786], ["N", 0.8343, 0.4988, 0.5777], ["N", 0.0035, 0.8317, 0.5784], ["N", 0.0027, 0.3318, 0.5791], ["Ga", 0.167, 0.6669, 0.5379], ["Ga", 0.3333, 0.9991, 0.538], ["Ga", 0.1666, 0.1668, 0.5383], ["Ga", 0.3323, 0.4993, 0.5374], ["Ga", 0.5007, 0.8328, 0.5376], ["Ga", 0.4967, 0.3327, 0.5361], ["Ga", 0.6673, 0.6674, 0.5373], ["Ga", 0.8341, 0.9992, 0.5379], ["Ga", 0.6661, 0.163, 0.5366], ["Ga", 0.8363, 0.5027, 0.5362], ["Ga", 0.0013, 0.8341, 0.5376], ["Ga", 0.0013, 0.3334, 0.5379], ["N", 0.0, 0.5, 0.5237], ["N", 0.1667, 0.8333, 0.5237], ["N", 0.0, 0.0, 0.5237], ["N", 0.1667, 0.3333, 0.5237], ["N", 0.3333, 0.6667, 0.5237], ["N", 0.3333, 0.1667, 0.5237], ["N", 0.5, 0.5, 0.5237], ["N", 0.6667, 0.8333, 0.5237], ["N", 0.5, 0.0, 0.5237], ["N", 0.6667, 0.3333, 0.5237], ["N", 0.8333, 0.6667, 0.5237], ["N", 0.8333, 0.1667, 0.5237], ["Ga", 0.0, 0.5, 0.4824], ["Ga", 0.1667, 0.8333, 0.4824], ["Ga", 0.0, 0.0, 0.4824], ["Ga", 0.1667, 0.3333, 0.4824], ["Ga", 0.3333, 0.6667, 0.4824], ["Ga", 0.3333, 0.1667, 0.4824], ["Ga", 0.5, 0.5, 0.4824], ["Ga", 0.6667, 0.8333, 0.4824], ["Ga", 0.5, 0.0, 0.4824], ["Ga", 0.6667, 0.3333, 0.4824], ["Ga", 0.8333, 0.6667, 0.4824], ["Ga", 0.8333, 0.1667, 0.4824], ["N", 0.1667, 0.6667, 0.4689], ["N", 0.3333, 1.0, 0.4689], ["N", 0.1667, 0.1667, 0.4689], ["N", 0.3333, 0.5, 0.4689], ["N", 0.5, 0.8333, 0.4689], ["N", 0.5, 0.3333, 0.4689], ["N", 0.6667, 0.6667, 0.4689], ["N", 0.8333, 1.0, 0.4689], ["N", 0.6667, 0.1667, 0.4689], ["N", 0.8333, 0.5, 0.4689], ["N", 0.0, 0.8333, 0.4689], ["N", 1.0, 0.3333, 0.4689], ["Ga", 0.1667, 0.6667, 0.4276], ["Ga", 0.3333, 1.0, 0.4276], ["Ga", 0.1667, 0.1667, 0.4276], ["Ga", 0.3333, 0.5, 0.4276], ["Ga", 0.5, 0.8333, 0.4276], ["Ga", 0.5, 0.3333, 0.4276], ["Ga", 0.6667, 0.6667, 0.4276], ["Ga", 0.8333, 1.0, 0.4276], ["Ga", 0.6667, 0.1667, 0.4276], ["Ga", 0.8333, 0.5, 0.4276], ["Ga", 0.0, 0.8333, 0.4276], ["Ga", 1.0, 0.3333, 0.4276], ["N", 0.0, 0.5, 0.4141], ["N", 0.1667, 0.8333, 0.4141], ["N", 0.0, 0.0, 0.4141], ["N", 0.1667, 0.3333, 0.4141], ["N", 0.3333, 0.6667, 0.4141], ["N", 0.3333, 0.1667, 0.4141], ["N", 0.5, 0.5, 0.4141], ["N", 0.6667, 0.8333, 0.4141], ["N", 0.5, 0.0, 0.4141], ["N", 0.6667, 0.3333, 0.4141], ["N", 0.8333, 0.6667, 0.4141], ["N", 0.8333, 0.1667, 0.4141], ["Ga", 0.0, 0.5, 0.3728], ["Ga", 0.1667, 0.8333, 0.3728], ["Ga", 0.0, 0.0, 0.3728], ["Ga", 0.1667, 0.3333, 0.3728], ["Ga", 0.3333, 0.6667, 0.3728], ["Ga", 0.3333, 0.1667, 0.3728], ["Ga", 0.5, 0.5, 0.3728], ["Ga", 0.6667, 0.8333, 0.3728], ["Ga", 0.5, 0.0, 0.3728], ["Ga", 0.6667, 0.3333, 0.3728], ["Ga", 0.8333, 0.6667, 0.3728], ["Ga", 0.8333, 0.1667, 0.3728], ["N", 0.1667, 0.6667, 0.3593], ["N", 0.3333, 1.0, 0.3593], ["N", 0.1667, 0.1667, 0.3593], ["N", 0.3333, 0.5, 0.3593], ["N", 0.5, 0.8333, 0.3593], ["N", 0.5, 0.3333, 0.3593], ["N", 0.6667, 0.6667, 0.3593], ["N", 0.8333, 1.0, 0.3593], ["N", 0.6667, 0.1667, 0.3593], ["N", 0.8333, 0.5, 0.3593], ["N", 0.0, 0.8333, 0.3593], ["N", 1.0, 0.3333, 0.3593], ["H", 0.3333, 1.0, 0.3378], ["H", 0.1667, 0.1667, 0.3378], ["H", 0.3333, 0.5, 0.3378], ["H", 0.5, 0.8333, 0.3378], ["H", 0.6667, 0.6667, 0.3378], ["H", 0.6667, 0.1667, 0.3378], ["H", 0.8333, 0.5, 0.3378], ["H", 0.0, 0.8333, 0.3378], ["H", 1.0, 0.3333, 0.3378], ["Ga", 0.9999, 0.5009, 0.0013], ["Ga", 0.1638, 0.8366, 0.9989], ["Ga", 0.9984, 0.0019, 0.0009], ["Ga", 0.1694, 0.3364, 0.0], ["Ga", 0.3305, 0.6677, 0.9979], ["Ga", 0.3322, 0.1694, 0.0071], ["Ga", 0.496, 0.504, 0.0022], ["Ga", 0.6653, 0.8321, 0.0], ["Ga", 0.5005, 0.0012, 0.9955], ["Ga", 0.6671, 0.3374, 0.9974], ["Ga", 0.8313, 0.6684, 0.9997], ["Ga", 0.8321, 0.1682, 0.9995], ["N", 0.1669, 0.672, 0.0132], ["N", 0.3348, 0.0017, 0.012], ["N", 0.1662, 0.1686, 0.015], ["N", 0.3302, 0.5039, 0.0143], ["N", 0.4968, 0.8355, 0.0121], ["N", 0.5012, 0.3358, 0.0136], ["N", 0.6659, 0.6676, 0.0145], ["N", 0.8313, 0.0023, 0.0138], ["N", 0.6639, 0.1689, 0.0115], ["N", 0.8312, 0.5007, 0.0133], ["N", 0.9989, 0.8346, 0.0135], ["N", 0.9998, 0.3324, 0.0135], ["Ga", 0.1674, 0.6674, 0.0543], ["Ga", 0.3341, 0.9979, 0.0546], ["Ga", 0.165, 0.1671, 0.0559], ["Ga", 0.3324, 0.5011, 0.0549], ["Ga", 0.4991, 0.8334, 0.0535], ["Ga", 0.5026, 0.3354, 0.0553], ["Ga", 0.6675, 0.6678, 0.055], ["Ga", 0.8325, 0.0003, 0.0546], ["Ga", 0.666, 0.1667, 0.0535], ["Ga", 0.8329, 0.5002, 0.0543], ["Ga", 0.9997, 0.8329, 0.0545], ["Ga", 0.9997, 0.3327, 0.0546], ["N", 0.0, 0.5, 0.0683], ["N", 0.1667, 0.8333, 0.0683], ["N", 0.0, 0.0, 0.0683], ["N", 0.1667, 0.3333, 0.0683], ["N", 0.3333, 0.6667, 0.0683], ["N", 0.3333, 0.1667, 0.0683], ["N", 0.5, 0.5, 0.0683], ["N", 0.6667, 0.8333, 0.0683], ["N", 0.5, 0.0, 0.0683], ["N", 0.6667, 0.3333, 0.0683], ["N", 0.8333, 0.6667, 0.0683], ["N", 0.8333, 0.1667, 0.0683], ["Ga", 0.0, 0.5, 0.1096], ["Ga", 0.1667, 0.8333, 0.1096], ["Ga", 0.0, 0.0, 0.1096], ["Ga", 0.1667, 0.3333, 0.1096], ["Ga", 0.3333, 0.6667, 0.1096], ["Ga", 0.3333, 0.1667, 0.1096], ["Ga", 0.5, 0.5, 0.1096], ["Ga", 0.6667, 0.8333, 0.1096], ["Ga", 0.5, 0.0, 0.1096], ["Ga", 0.6667, 0.3333, 0.1096], ["Ga", 0.8333, 0.6667, 0.1096], ["Ga", 0.8333, 0.1667, 0.1096], ["N", 0.1667, 0.6667, 0.1231], ["N", 0.3333, 1.0, 0.1231], ["N", 0.1667, 0.1667, 0.1231], ["N", 0.3333, 0.5, 0.1231], ["N", 0.5, 0.8333, 0.1231], ["N", 0.5, 0.3333, 0.1231], ["N", 0.6667, 0.6667, 0.1231], ["N", 0.8333, 1.0, 0.1231], ["N", 0.6667, 0.1667, 0.1231], ["N", 0.8333, 0.5, 0.1231], ["N", 0.0, 0.8333, 0.1231], ["N", 1.0, 0.3333, 0.1231], ["Ga", 0.1667, 0.6667, 0.1644], ["Ga", 0.3333, 1.0, 0.1644], ["Ga", 0.1667, 0.1667, 0.1644], ["Ga", 0.3333, 0.5, 0.1644], ["Ga", 0.5, 0.8333, 0.1644], ["Ga", 0.5, 0.3333, 0.1644], ["Ga", 0.6667, 0.6667, 0.1644], ["Ga", 0.8333, 1.0, 0.1644], ["Ga", 0.6667, 0.1667, 0.1644], ["Ga", 0.8333, 0.5, 0.1644], ["Ga", 0.0, 0.8333, 0.1644], ["Ga", 1.0, 0.3333, 0.1644], ["N", 0.0, 0.5, 0.1779], ["N", 0.1667, 0.8333, 0.1779], ["N", 0.0, 0.0, 0.1779], ["N", 0.1667, 0.3333, 0.1779], ["N", 0.3333, 0.6667, 0.1779], ["N", 0.3333, 0.1667, 0.1779], ["N", 0.5, 0.5, 0.1779], ["N", 0.6667, 0.8333, 0.1779], ["N", 0.5, 0.0, 0.1779], ["N", 0.6667, 0.3333, 0.1779], ["N", 0.8333, 0.6667, 0.1779], ["N", 0.8333, 0.1667, 0.1779], ["Ga", 0.0, 0.5, 0.2192], ["Ga", 0.1667, 0.8333, 0.2192], ["Ga", 0.0, 0.0, 0.2192], ["Ga", 0.1667, 0.3333, 0.2192], ["Ga", 0.3333, 0.6667, 0.2192], ["Ga", 0.3333, 0.1667, 0.2192], ["Ga", 0.5, 0.5, 0.2192], ["Ga", 0.6667, 0.8333, 0.2192], ["Ga", 0.5, 0.0, 0.2192], ["Ga", 0.6667, 0.3333, 0.2192], ["Ga", 0.8333, 0.6667, 0.2192], ["Ga", 0.8333, 0.1667, 0.2192], ["N", 0.1667, 0.6667, 0.2327], ["N", 0.3333, 1.0, 0.2327], ["N", 0.1667, 0.1667, 0.2327], ["N", 0.3333, 0.5, 0.2327], ["N", 0.5, 0.8333, 0.2327], ["N", 0.5, 0.3333, 0.2327], ["N", 0.6667, 0.6667, 0.2327], ["N", 0.8333, 1.0, 0.2327], ["N", 0.6667, 0.1667, 0.2327], ["N", 0.8333, 0.5, 0.2327], ["N", 0.0, 0.8333, 0.2327], ["N", 1.0, 0.3333, 0.2327], ["H", 0.3333, 1.0, 0.2542], ["H", 0.1667, 0.1667, 0.2542], ["H", 0.3333, 0.5, 0.2542], ["H", 0.5, 0.8333, 0.2542], ["H", 0.6667, 0.6667, 0.2542], ["H", 0.6667, 0.1667, 0.2542], ["H", 0.8333, 0.5, 0.2542], ["H", 0.0, 0.8333, 0.2542], ["H", 1.0, 0.3333, 0.2542], ["O", 0.6654, 0.8317, 0.962], ["O", 0.2375, 0.5423, 0.798], ["Sc", 0.6704, 0.9719, 0.9394], ["Pr", 0.159, 0.5226, 0.6586], ["O", 0.0459, 0.3332, 0.9123], ["O", 0.4855, 0.4981, 0.9641], ["Sc", 0.4038, 0.6659, 0.7101], ["Sc", 0.6123, 0.0233, 0.7201], ["Pr", 0.3292, 0.4961, 0.9296], ["Pr", 0.7093, 0.7137, 0.7195], ["Pr", 0.1716, 0.2783, 0.8023], ["O", 0.1951, 0.3362, 0.8507], ["Sc", 0.5946, 0.618, 0.8723], ["O", 0.6812, 0.8085, 0.8457], ["O", 0.9056, 0.9008, 0.7396], ["O", 0.0124, 0.0212, 0.9633], ["O", 0.0068, 0.5024, 0.9632], ["O", 0.1944, 0.0316, 0.9117], ["O", 0.8316, 0.1693, 0.9594], ["O", 0.6677, 0.3611, 0.9582], ["O", 0.0916, 0.5497, 0.8462], ["Pr", 0.9623, 0.8522, 0.9296], ["O", 0.4019, 0.7937, 0.8406], ["O", 0.5313, 0.6586, 0.6809], ["Pr", 0.8561, 0.0277, 0.6606], ["Pr", 0.4168, 0.156, 0.783], ["Pr", 0.9118, 0.6016, 0.8677], ["O", 0.5404, 0.0631, 0.8134], ["O", 0.6025, 0.8761, 0.9024], ["O", 0.7216, 0.0755, 0.857], ["O", 0.0041, 0.9832, 0.6322], ["O", 0.3447, 0.7674, 0.6823], ["O", 0.8729, 0.0214, 0.9165], ["Pr", 0.1374, 0.9552, 0.7363], ["Sc", 0.3412, 0.9855, 0.9257], ["Pr", 0.9856, 0.3627, 0.7288], ["O", 0.667, 0.4598, 0.6749], ["O", 0.3458, 0.3071, 0.6905], ["O", 0.4665, 0.5545, 0.8338], ["Sc", 0.5099, 0.8097, 0.654], ["Sc", 0.0074, 0.1796, 0.9417], ["Pr", 0.3471, 0.9891, 0.6637], ["O", 0.6591, 0.3557, 0.7994], ["O", 0.9675, 0.0474, 0.8561], ["O", 0.5712, 0.1544, 0.7488], ["O", 0.2461, 0.9217, 0.7754], ["O", 0.1361, 0.9053, 0.6889], ["O", 0.7512, 0.9715, 0.794], ["Sc", 0.7951, 0.5349, 0.7783], ["Sc", 0.7858, 0.9333, 0.8797], ["O", 0.8406, 0.664, 0.63], ["O", 0.8041, 0.1283, 0.7395], ["Sc", 0.9078, 0.0465, 0.7624], ["O", 0.2111, 0.4803, 0.7088], ["O", 0.509, 0.489, 0.6289], ["O", 0.4529, 0.0439, 0.8893], ["O", 0.1878, 0.3454, 0.6337], ["Sc", 0.2928, 0.5546, 0.8468], ["Sc", 0.1438, 0.6736, 0.9414], ["O", 0.9701, 0.6177, 0.9146], ["Pr", 0.7573, 0.3132, 0.6555], ["O", 0.3163, 0.1822, 0.74], ["O", 0.1808, 0.3214, 0.9621], ["O", 0.5359, 0.505, 0.9084], ["Sc", 0.5435, 0.4339, 0.8205], ["Sc", 0.0364, 0.4927, 0.8043], ["Pr", 0.5537, 0.324, 0.7152], ["O", 0.3478, 0.6598, 0.6299], ["O", 0.0906, 0.2469, 0.7502], ["O", 0.5369, 0.8137, 0.7379], ["O", 0.9576, 0.2909, 0.8118], ["Sc", 0.6151, 0.933, 0.8275], ["Sc", 0.3517, 0.3317, 0.6497], ["Sc", 0.0008, 0.824, 0.6538], ["O", 0.6784, 0.8251, 0.6318], ["O", 0.3042, 0.6497, 0.9593], ["O", 0.9256, 0.3318, 0.683], ["Pr", 0.2167, 0.8125, 0.8176], ["O", 0.6686, 0.4962, 0.8549], ["O", 0.8152, 0.1612, 0.6302], ["O", 0.9723, 0.4813, 0.6311], ["O", 0.0954, 0.8766, 0.8462], ["O", 0.4991, 0.9708, 0.6319], ["O", 0.8123, 0.3597, 0.8795], ["O", 0.4012, 0.3813, 0.7863], ["O", 0.8306, 0.793, 0.6778], ["Pr", 0.1965, 0.1007, 0.8661], ["O", 0.6555, 0.9528, 0.6848], ["O", 0.8088, 0.7544, 0.8874], ["O", 0.1647, 0.8306, 0.6322], ["O", 0.9707, 0.6471, 0.8057], ["O", 0.3793, 0.6183, 0.8846], ["Pr", 0.5938, 0.205, 0.8569], ["O", 0.5038, 0.0065, 0.9559], ["Sc", 0.6433, 0.5208, 0.943], ["Pr", 0.8535, 0.3716, 0.9295], ["Pr", 0.4809, 0.6255, 0.7812], ["O", 0.4542, 0.5309, 0.7356], ["O", 0.7353, 0.5321, 0.7384], ["Pr", 0.8864, 0.855, 0.8196], ["Sc", 0.2815, 0.3456, 0.7274], ["O", 0.5663, 0.1494, 0.6898], ["O", 0.398, 0.2193, 0.8343], ["O", 0.3582, 0.1713, 0.6321], ["O", 0.9115, 0.4334, 0.7683], ["O", 0.8191, 0.6723, 0.9611], ["O", 0.2749, 0.795, 0.9108], ["Pr", 0.9651, 0.2716, 0.8638], ["Pr", 0.7394, 0.1954, 0.7842], ["O", 0.6931, 0.6344, 0.7944], ["Sc", 0.4251, 0.8258, 0.8842], ["Sc", 0.6721, 0.6248, 0.654], ["O", 0.0442, 0.0403, 0.7909], ["O", 0.1671, 0.8465, 0.9593]]}, "definitions": "The barrier for holes is the channel's valence edge less the insulator's, and that for electrons is the insulator's conduction edge less the channel's. By our own rule, the glass's valence edge passes over one filled level for every 20 anions, which in oxides usually puts it 0.2 to 0.7 eV under the highest, and with nitrogen can put it further. Its conduction edge passes over up to as many empty levels that are spread over fewer than ten atoms.", "run_times": ["r²SCAN and HSE06 on the channel's crystal in our DFT code (4 atoms): 11 s on 16 vCPUs (Intel Xeon).", "melt, quench and vibrations of the glass with PET-MAD, 6 runs (100 atoms): 1,137 to 1,873 s each on 4 vCPUs (AMD EPYC).", "r²SCAN relaxation of the glass in our DFT code, 6 runs (100 atoms): 217 to 840 s each on 16 vCPUs (Intel Xeon).", "levels of the glass in our DFT code, once with HSE06 and twice with dielectric-dependent PBE0, 6 runs (100 atoms): 319 to 1,586 s each on 16 vCPUs (Intel Xeon).", "melt and quench of the insulator on the channel with PET-MAD, 10 runs (282 atoms): 1,145 to 1,337 s each on 16 vCPUs (AMD EPYC).", "r²SCAN relaxation of the stack in our DFT code, 10 runs (372 atoms): 489 to 1,233 s each on 16 vCPUs (Intel Xeon)."]}